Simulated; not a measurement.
{"formula": "Ca5CrN5", "space_group": "C2/m", "property": "relaxed structure and formation energy", "method": {"name": "r²SCAN", "program": "dft", "known_error": "On compounds other than oxides and halides in our tests, it missed measured formation enthalpies by 0.06 eV per atom and volumes by 1.6% on average. Its competing phases and elements may have used any of our builds. Put on one zero, their energies agreed within 0.13 meV per atom in nine of ten, but about one magnetic run in fifty ended in another state."}, "notes": ["A learned potential took the relaxation's first steps, and DFT finished it. No distortion of lower symmetry was looked for, except any that an order of spins or orbitals brings, so the crystal may be unstable against one.", "The hull is built from a list of measured and predicted phases of these elements, in the same method. Most of those were relaxed by a learned potential and then loosely by DFT, which in a few left the potential's cell as it was.", "In our tests the cohesive energies of 22 transition metals missed by 0.4 eV per atom on average, and a compound carries its elements' errors in proportion.", "A label such as Ca1 counts that element's sites, in the structure's order.", "The formation energy is relative to fcc Ca, antiferromagnetic bcc Cr and N₂ molecules."], "caution": "Some of these results are doubtful; see the notes after them.", "values": {"formation_energy_eV_per_atom": -1.076, "energy_above_hull_meV_per_atom": 24, "cohesive_energy_eV_per_atom": 4.52, "band_gap_eV": 0.32, "gap_is_direct": false, "least_direct_gap_eV": 0.51, "density_g_per_cm3": 2.7, "volume_Å3_per_atom": 18.02, "magnetic_order": "none", "dimensions_of_bonding": 3, "is_polar": false, "nearest_neighbours_Å": {"Cr–N": 1.72, "Ca–N": 2.33}, "neighbours": {"Ca1 and Ca4": "5 N at 2.33 to 2.67 Å", "Ca2": "7 N at 2.39 to 2.81 Å", "Ca3": "4 N (1 at 2.35, 1 at 2.39 and 2 at 2.41 Å) [CaN₄, with angles of 88, 92, 95 and 134°]", "Cr": "4 N (2 at 1.72 and 2 at 1.73 Å) [CrN₄ tetrahedron]", "N1": "6 Ca at 2.33 to 2.57 Å", "N2 and N3": "1 Cr at 1.72 to 1.73 Å and 5 Ca at 2.39 to 2.81 Å"}, "shortest_distances_of_other_pairs_Å": {"Ca–Cr": 3.02, "Ca–Ca": 3.08}, "lowest_mixture_of_other_formulas": [{"formula": "Ca3CrN4", "space_group": "Pbca", "share_of_atoms": 0.727, "formation_energy_eV_per_atom": -1.176, "structure_is_by_analogy": true}, {"formula": "Ca2N", "space_group": "R-3m", "share_of_atoms": 0.273, "formation_energy_eV_per_atom": -0.897, "structure_is_from": "the Materials Project"}], "energy_above_that_mixture_meV_per_atom": 24}, "structure": {"cell": {"a": 9.488, "b": 10.662, "c": 8.393, "beta": 110.95}, "sites": [["Ca", "4i", 0.0768, 0, 0.1954], ["Ca", "4i", 0.3351, 0, 0.0071], ["Ca", "4i", 0.3923, 0, 0.6109], ["Ca", "8j", 0.1724, 0.2722, 0.7578], ["Cr", "4g", 0, 0.2436, 0], ["N", "4i", 0.3399, 0, 0.315], ["N", "8j", 0.0745, 0.3372, 0.1796], ["N", "8j", 0.1365, 0.1455, 0.9791]], "relaxed_in": "r²SCAN", "before_relaxation": {"source": "a guess, made by putting other elements into another crystal's structure, and relaxing or resizing it with learned potentials", "space_group": "C2/m", "cell": {"a": 9.487, "b": 10.63, "c": 8.465, "beta": 110.9}, "sites": [["Ca", "4i", 0.0771, 0, 0.196], ["Ca", "4i", 0.3379, 0, 0.0116], ["Ca", "4i", 0.3905, 0, 0.609], ["Ca", "8j", 0.1719, 0.2704, 0.7564], ["Cr", "4g", 0, 0.2434, 0], ["N", "4i", 0.3404, 0, 0.3154], ["N", "8j", 0.0739, 0.3374, 0.1784], ["N", "8j", 0.1368, 0.1448, 0.9791]]}}, "notes_on_the_results": {"notes": ["With a gap as narrow as this crystal's, r²SCAN can put the wrong valley lowest, as it does in Ge.", "Through its 4 to 7 N, each Ca shares faces with 1 to 5 Ca, edges with 3 to 4 Ca and 0 to 2 Cr, and corners with 5 to 10 Ca and 0 to 2 Cr. Through its 4 N, Cr shares edges with 8 Ca, and corners with 4 Ca.", "Another structure of this formula, one built by analogy with a form of Ca₅VN₅, in space group Pbcm, lies 15 meV per atom below the crystal. That structure has a formation energy of −1.091 eV per atom and 15.1 Å³ per atom, and is listed with 44 atoms in its primitive cell. On its own mesh of k-points, that structure's gap is 0.1 eV in r²SCAN (a full calculation may find another magnetic order, and a gap that differs by about 1 eV).", "The relaxed crystal is itself among the listed phases, one built by analogy with a form of Ba₅CrN₅.", "No lower state came from starting with parallel or opposed spins.", "The band gap is indirect, from the zone-boundary point k = (0.5, 0.5, −0.5) to a point near k = (0, 0.58, 0). The least direct gap lies at a point near k = (0.09, 0.6, −0.05). Here k is in the reciprocal axes of the conventional cell.", "In r²SCAN, a gap as narrow as this crystal's is often half the real one, or less."]}, "run_times": {"relaxation_and_ground_state": ["The learned potential PET-OMat, first guess at the structure, which DFT may not use (22 atoms): 9 s on 4 vCPUs (AMD EPYC).", "r²SCAN single point, 12 runs: from 8 s (22 atoms, 45 k-points, spin-polarised, light settings) to 46 s (22 atoms, 96 k-points, spin-polarised, light settings) on 16 vCPUs (AMD EPYC), summing to 4.5 min.", "r²SCAN single point (22 atoms, 45 k-points, light settings): 13 s on 4 vCPUs (AMD EPYC).", "r²SCAN relaxation (22 atoms, 45 k-points, 6 steps): 13 s on 16 vCPUs (AMD EPYC).", "r²SCAN single point with band energies, 3 runs (22 atoms, 63 k-points): from 15 s (bands at 46 k-points) to 19 s (bands at 118 k-points) on 16 vCPUs (AMD EPYC), summing to 50 s.", "Together these used 91 vCPU-minutes."]}}